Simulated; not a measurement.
{"material": "amorphous Si₅₃Al₄₇ oxide", "family": "silicate glasses and oxynitrides", "design": {"base": "Si", "second": "Al", "second_percent": 47, "third": null, "third_percent": 0, "fourth": null, "fourth_percent": 0, "nitrogen": 0}, "nominal_atomic_percent": {"Al": 17.0, "O": 63.83, "Si": 19.17}, "method": "One cell of this glass, which learned potentials quenched from the melt and DFT then relaxed. One cell's values scatter about the glass's. Springs kept the hot anions from pairing. So fast a quench leaves more disorder than a real glass has, and the composition may really crystallise or unmix. VASP then calculated the cells in r²SCAN+rVV10 at one k-point, without spin. A cell counts as relaxed if no force is over 0.15 eV/Å. A learned potential proposes how the ions follow a strain or a field, and directions in which it slides are pinned. That can leave one cell's modulus a fifth too high. The moduli are Voigt's averages, an upper bound. Neighbours are counted within 1.32 times the cation's usual distance to its three nearest anions, and their means are over the cations. The mean bond length averages each kind of bond's median. The formation energy is from the elements' crystals and molecules, whose runs had their own cutoff and k-meshes, with no correction. The electrons' responses are plain r²SCAN's. The spectrum is of independent electrons on a finer mesh, with the empty bands raised by HSE06's shift. Tauc's line is fitted where α is 30,000 to 200,000 per cm, and no gap is given where it ends well below the cells' lowest transitions. The index is at 633 nm, from ε∞ in a finite field, with that spectrum's dispersion.", "check_against_measurements": {"summary": "Against measurements on dense films and bulk glasses of oxides and oxynitrides, this method's mean error, and its root-mean-square error in a change, were: density 1% low and 5% (45 cases); Young's modulus 18% low and 21% (29 cases); index 1% high and 3% (34 cases); dielectric constant κ 3% low and 37% (76 cases); Tauc gap 13% low and 23% (31 cases, and 1 with no value). Over amorphous materials of all sorts, they were 1% high and 2% for 50 bond lengths, and 1% high and 13% for 53 coordination numbers. No formation energy or thermal conductivity was compared.", "properties": {"density": {"bar": "met", "least_change_taken_as_resolved": "12%"}, "Young's modulus": {"bar": "missed, with an error in a change of 21% (23% among films), against a bar of 11% and 64% for predicting no change", "least_change_taken_as_resolved": "26%"}, "refractive index": {"bar": "missed, with an error in a change of 4.1% among films, against a bar of 3.5% and 19% for predicting no change", "least_change_taken_as_resolved": "7%"}, "dielectric constant κ": {"bar": "missed, with an error in a change of 37% (45% among films), against a bar of 15% and 90% for predicting no change", "least_change_taken_as_resolved": "45%"}, "Tauc gap": {"bar": "missed, with an error in a change of 23%, against a bar of 9% and 39% for predicting no change", "least_change_taken_as_resolved": "26%"}, "mean bond length": {"bar": "missed, with an error in a change of 2.7% among films, against a bar of 2% and 22% for predicting no change", "least_change_taken_as_resolved": "4%"}, "mean coordination number": {"bar": "missed, with an error in a change of 13% (15% among films), against a bar of 10% and 69% for predicting no change", "least_change_taken_as_resolved": "17%"}}}, "atoms_in_the_cell": {"Al": 16, "O": 62, "Si": 19}, "density_g_per_cm3": 2.613, "youngs_modulus_gpa": 81.991, "mean_coordination": 4.143, "mean_bond_length_angstrom": 1.696, "formation_energy_ev_per_atom": -3.029, "static_dielectric_constant": 6.086, "refractive_index": 1.556, "tauc_gap_ev": 6.436, "bulk_modulus_gpa": 54.073, "shear_modulus_gpa": 32.868, "electronic_dielectric_constant": 2.393, "hse06_gap_between_levels_at_gamma_ev": 5.905, "failures": [], "structure_from_the_learned_potential": {"cubic_cell_side_angstrom": 10.778, "positions_angstrom": {"Al": [[1.789, 3.334, 9.25], [5.519, 9.071, 1.662], [2.496, 1.53, 3.941], [8.601, 9.703, 2.197], [6.662, 4.468, 7.193], [5.179, 6.112, 5.506], [9.992, 3.719, 10.653], [9.935, 3.205, 4.048], [7.762, 4.254, 2.109], [2.138, 6.228, 7.92], [2.654, 6.802, 4.884], [5.026, 1.091, 5.902], [3.776, 3.766, 5.523], [10.338, 1.016, 8.368], [7.963, 5.926, 9.827], [10.481, 5.952, 9.083]], "O": [[0.072, 3.183, 2.547], [5.876, 7.22, 1.778], [4.651, 1.207, 9.967], [10.761, 4.284, 5.503], [4.721, 5.555, 0.062], [9.947, 6.039, 7.39], [4.165, 9.228, 2.62], [6.062, 7.02, 4.361], [5.33, 4.373, 6.067], [6.484, 10.768, 8.56], [0.085, 6.563, 2.524], [0.225, 2.483, 7.576], [6.736, 1.201, 5.656], [2.523, 2.27, 2.343], [2.383, 3.711, 6.634], [1.23, 4.955, 8.783], [7.113, 1.314, 10.703], [2.148, 7.972, 3.78], [2.69, 9.24, 7.324], [1.502, 6.324, 6.187], [0.985, 3.102, 0.1], [6.107, 4.55, 8.863], [3.966, 7.502, 5.878], [6.005, 4.542, 2.318], [4.613, 1.929, 7.406], [7.661, 8.804, 7.224], [9.318, 7.185, 9.708], [9.689, 1.762, 9.96], [3.618, 5.353, 4.664], [7.851, 3.271, 6.917], [10.035, 6.846, 4.915], [8.827, 9.86, 9.298], [9.262, 1.948, 5.068], [6.562, 6.326, 6.811], [0.451, 10.302, 8.231], [10.738, 9.066, 0.052], [10.706, 5.419, 0.231], [3.954, 2.134, 4.834], [8.293, 6.828, 2.963], [5.732, 9.843, 0.19], [1.767, 9.656, 1.769], [2.334, 9.402, 9.938], [6.848, 7.114, 9.245], [8.653, 3.124, 0.954], [9.743, 8.939, 3.253], [1.984, 4.844, 1.766], [6.937, 9.166, 2.867], [7.424, 5.471, 0.649], [8.294, 8.706, 0.795], [4.653, 10.182, 5.863], [2.444, 10.617, 4.065], [8.74, 0.695, 7.348], [2.299, 1.703, 8.857], [1.813, 7.249, 0.644], [1.138, 2.174, 4.905], [8.936, 0.531, 1.634], [1.14, 7.569, 8.557], [8.579, 4.148, 3.565], [3.801, 5.962, 8.334], [5.182, 8.45, 7.82], [9.126, 4.65, 9.394], [3.671, 3.601, 9.378]], "Si": [[2.645, 9.366, 3.113], [1.583, 9.194, 8.494], [9.27, 8.681, 10.335], [9.791, 7.352, 3.408], [4.14, 8.945, 6.693], [1.51, 8.844, 0.436], [1.456, 3.279, 1.752], [7.884, 10.19, 8.025], [8.09, 1.882, 6.137], [5.857, 5.659, 1.184], [6.872, 7.528, 3.152], [4.615, 4.985, 9.317], [5.99, 0.341, 10.072], [3.872, 1.966, 8.801], [10.659, 5.887, 6.012], [0.983, 6.036, 1.309], [0.956, 3.053, 6.232], [6.586, 7.666, 7.775], [8.608, 1.531, 0.441]]}}, "structure_relaxed_by_dft": {"cubic_cell_side_angstrom": 10.754, "positions_angstrom": {"Al": [[1.741, 3.297, 9.171], [5.51, 9.048, 1.659], [2.496, 1.521, 3.931], [8.585, 9.687, 2.204], [6.655, 4.452, 7.19], [5.179, 6.084, 5.496], [9.966, 3.73, 10.632], [9.903, 3.211, 4.037], [7.718, 4.232, 2.114], [2.131, 6.211, 7.898], [2.656, 6.784, 4.869], [5.023, 1.091, 5.892], [3.778, 3.751, 5.511], [10.31, 1.016, 8.356], [7.939, 5.92, 9.822], [10.458, 5.95, 9.06]], "O": [[0.075, 3.21, 2.544], [5.853, 7.203, 1.783], [4.625, 1.198, 9.963], [10.736, 4.276, 5.49], [4.687, 5.543, 0.063], [9.913, 6.034, 7.373], [4.154, 9.214, 2.613], [6.081, 6.979, 4.36], [5.334, 4.349, 6.051], [6.468, 0.004, 8.531], [0.106, 6.547, 2.514], [0.244, 2.501, 7.591], [6.731, 1.212, 5.632], [2.509, 2.241, 2.326], [2.389, 3.707, 6.629], [1.216, 4.94, 8.745], [7.087, 1.33, 10.675], [2.144, 7.944, 3.759], [2.668, 9.211, 7.279], [1.501, 6.312, 6.169], [0.973, 3.096, 0.08], [6.081, 4.518, 8.85], [3.972, 7.482, 5.852], [5.959, 4.52, 2.323], [4.61, 1.926, 7.393], [7.642, 8.777, 7.213], [9.287, 7.175, 9.684], [9.662, 1.76, 9.93], [3.614, 5.332, 4.653], [7.858, 3.265, 6.921], [10.005, 6.825, 4.894], [8.801, 9.849, 9.289], [9.272, 1.943, 5.068], [6.539, 6.304, 6.817], [0.437, 10.277, 8.2], [10.725, 9.042, 0.049], [10.697, 5.427, 0.215], [3.956, 2.124, 4.818], [8.287, 6.807, 2.93], [5.739, 9.805, 0.181], [1.763, 9.654, 1.761], [2.341, 9.391, 9.896], [6.814, 7.101, 9.251], [8.632, 3.125, 0.959], [9.732, 8.928, 3.255], [2.0, 4.827, 1.746], [6.921, 9.145, 2.869], [7.389, 5.452, 0.66], [8.284, 8.68, 0.812], [4.653, 10.161, 5.847], [2.42, 10.586, 4.076], [8.728, 0.697, 7.33], [2.289, 1.663, 8.826], [1.848, 7.245, 0.643], [1.156, 2.177, 4.898], [8.913, 0.534, 1.63], [1.131, 7.544, 8.544], [8.529, 4.134, 3.579], [3.791, 5.949, 8.304], [5.157, 8.436, 7.818], [9.096, 4.651, 9.378], [3.637, 3.585, 9.345]], "Si": [[2.633, 9.348, 3.107], [1.571, 9.172, 8.462], [9.251, 8.665, 10.319], [9.78, 7.337, 3.388], [4.13, 8.923, 6.671], [1.525, 8.838, 0.426], [1.454, 3.266, 1.729], [7.868, 10.169, 8.006], [8.088, 1.88, 6.129], [5.817, 5.641, 1.189], [6.868, 7.504, 3.144], [4.588, 4.963, 9.295], [5.974, 0.342, 10.048], [3.859, 1.955, 8.788], [10.631, 5.881, 5.999], [1.006, 6.029, 1.295], [0.959, 3.054, 6.22], [6.56, 7.647, 7.777], [8.585, 1.536, 0.436]]}}, "run_times": ["melt and quench on the learned potential PET-MAD-S 1.6, 6 runs (97 to 102 atoms): 3,425 to 6,563 s each on 4 vCPUs (AMD EPYC, Intel Xeon).", "r²SCAN+rVV10 relaxation in VASP, 6 runs (97 to 102 atoms): 187 to 408 s each on 16 vCPUs (AMD EPYC, Intel Xeon).", "r²SCAN response to a field in VASP, 4 runs (97 to 102 atoms): 554 to 1,628 s each on 16 vCPUs (AMD EPYC, Intel Xeon).", "r²SCAN+rVV10 force constants in VASP, 4 runs (97 to 102 atoms): 451 to 645 s each on 16 vCPUs (AMD EPYC, Intel Xeon).", "r²SCAN+rVV10 elastic constants in VASP, 6 runs (97 to 102 atoms): 602 to 938 s each on 16 vCPUs (AMD EPYC, Intel Xeon).", "HSE06 levels in VASP, 4 runs (97 to 102 atoms): 114 to 128 s each on 16 vCPUs (AMD EPYC, Intel Xeon).", "r²SCAN optical spectrum in VASP, 4 runs (97 to 102 atoms): 346 to 693 s each on 16 vCPUs (AMD EPYC, Intel Xeon).", "r²SCAN response to a field in VASP (again, by damped steps, as the Born charges had missed their sum rule), 3 runs (97 to 102 atoms): 1,626 to 2,547 s each on 16 vCPUs (AMD EPYC)."]}